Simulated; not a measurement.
{"formula": "C10H14CdN4O4", "space_group": "P-1", "property": "surface energy and band edges", "of": {"face": "(0 2 1)", "termination": "N, with H at 0.23 Å beneath it as cut"}, "method": {"name": "r²SCAN+rVV10 on a slab, with HSE06 for the band edges that are marked so", "program": "dft", "known_error": "In our tests on ten faces, ionisation energies were on average 0.4 eV off in HSE06 and 0.8 in r²SCAN, and up to 1.1 and 1.7 too low (MgO), and seven faces' affinities 0.3 and 0.4 eV off on average, and up to 0.9 and 1.2; the surface energy is untested."}, "notes": ["The band edges are the crystal's own, and leave out the face's states in the gap.", "Layers, chains or molecules can stay where the learned potential left them, with forces under the limit, so the outer atoms' moves are unsure.", "The cut parts a slightly buckled plane of atoms, and a face that ends in the whole plane can have very different values.", "The slab is bare and stoichiometric. A learned potential (PET-OMat) chose its cut and starting positions, from which r²SCAN+rVV10 relaxed it, with its middle held. A reconstruction may have been missed.", "The remaining notes are on the crystal's structure and ground state.", "The gap in r²SCAN+rVV10 is typically 20 to 30% too narrow, by our tests."], "caution": "Some of these results are doubtful; see the notes after them.", "structure": {"cell": {"a": 5.13, "b": 7.584, "c": 8.948, "alpha": 67.68, "beta": 89.49, "gamma": 73.84}, "sites": [["Cd", "1a", 0, 0, 0], ["C", "2i", -0.0058, 0.6474, 0.6953], ["C", "2i", 0.0896, 0.7784, 0.7394], ["C", "2i", 0.2041, 0.3964, 0.2026], ["C", "2i", 0.4417, 0.7821, 0.3828], ["C", "2i", 0.4262, 0.1933, 0.7724], ["O", "2i", 0.1981, 0.1615, 0.7783], ["O", "2i", 0.4507, 0.7899, 0.1129], ["N", "2i", 0.041, 0.1883, 0.1397], ["N", "2i", 0.2195, 0.2948, 0.1069], ["H", "2i", 0.058, 0.5924, 0.6022], ["H", "2i", 0.2404, 0.8531, 0.6898], ["H", "2i", 0.2346, 0.7749, 0.3703], ["H", "2i", 0.328, 0.4944, 0.19], ["H", "2i", 0.3488, 0.2807, 0.0192], ["H", "2i", 0.4406, 0.9055, 0.4175], ["H", "2i", 0.4333, 0.354, 0.5199]], "relaxed_in": "r²SCAN+rVV10", "starting_structure": "a measured one from the Crystallography Open Database", "slab": {"atoms": 165, "thickness_A": 18.2, "surface_cell": {"a": 5.13, "b": 16.57, "gamma": 83.2}}}, "values": {"surface_energy_J_per_m2": 0.3, "ionisation_energy_eV": 6.64, "electron_affinity_eV": 1.78, "ionisation_energy_hse06_eV": 7.32, "electron_affinity_hse06_eV": 1.33, "gap_at_face_eV": 4.46, "filled_surface_states_above_valence_top_eV": 0.11, "empty_surface_states_below_conduction_bottom_eV": 0.29, "tensile_surface_stress_averaged_over_directions_N_per_m": 0.3, "outer_atoms_move_out_from_slab_middle_A": {"N": -0.18}}, "ground_state": {"method": "r²SCAN+rVV10", "program": "dft", "energy_above_hull_meV_per_atom": 172, "magnetic_order": "none"}, "notes_on_the_results": {"notes": ["Relaxing moves H atoms by up to 1.7 Å, so the values are of a face that has rearranged, and may no longer end as it was cut.", "The cut breaks 2.4 Cd–N (2.28 Å) bonds per nm², besides 2.4 H···O (1.70 Å) hydrogen bonds, for the two new faces together.", "The remaining notes are on the crystal's structure and ground state.", "Its volume ends 8% smaller than in the measured structure from which it began. The calculation leaves out thermal and zero-point expansion."]}, "run_times": {"this_property": ["The learned potential PET-OMat, first guess at the structure, which DFT may not use (33 atoms): 23 s on 4 vCPUs (AMD EPYC).", "The learned potential PET-OMat, screening and relaxations of candidate slabs, 4 runs: from 7.7 min (at most 128 atoms, 1 face) to 17 min (at most 128 atoms, 12 faces) on 16 vCPUs (AMD EPYC), summing to 45 min.", "r²SCAN+rVV10 relaxation in a fixed cell, 6 runs (cell with vacuum): from 36 s (66 atoms, 8 k-points, 8 steps) to 72 s (99 atoms, 4 k-points, 17 steps) on 16 vCPUs (AMD EPYC), summing to 5.0 min.", "r²SCAN+rVV10 single point, 12 runs: from 7 s (33 atoms, 36 k-points) to 50 s (165 atoms, 8 k-points, cell with vacuum) on 16 vCPUs (AMD EPYC), summing to 3.4 min.", "r²SCAN+rVV10 single point with band energies, 4 runs: from 5 s (33 atoms, 24 k-points, bands at 1 k-point) to 72 s (165 atoms, 8 k-points, bands at 22 k-points, cell with vacuum) on 16 vCPUs (AMD EPYC), summing to 2.6 min.", "HSE06 single point with band energies (33 atoms, 24 k-points, bands at 4 k-points): 19 s on 16 vCPUs (AMD EPYC).", "HSE06 single point, 3 runs (cell with vacuum): from 39 s to 62 s (both of those: 66 atoms, 6 k-points) on 16 vCPUs, summing to 2.6 min.", "Together these used 16 vCPU-hours.", "These runs were for 3 cuts of its faces together."]}}